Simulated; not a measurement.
{"formula": "Ta4In", "space_group": "C2/m", "property": "orbital make-up of the electronic states", "method": {"name": "r²SCAN, with Löwdin's projections of the states", "program": "our DFT code", "known_error": "In our tests on 61 crystals, our DFT code and VASP agreed within 0.05 eV on a centre and 1 point on a share nine times in ten, but another choice of orbitals often changes a share by 10 to 60% of itself, and typically moves a centre by 0.1 eV, or by 0.3 for an early metal's d and 0.7 for a metal's p."}, "notes": ["Our DFT code projects the states on free atoms' orbitals, made orthogonal by Löwdin's method, and our own script averages over energy, so counts and shares are approximate.", "A shell's centre is the mean energy of the middle 80% of its filled states, over all its element's atoms, and its marks are the means around their 10% and 90% points. Its count includes its share of the bonds, so a formally empty shell has one too.", "Energies are from the Fermi level, and states are counted down to −17 eV. A shell may have gaps between its marks, so its centre is a mean and needn't be a level. Weight in a distant band can pull a mark far out, and the centre too.", "Densities of states are of both spins, and are converged to about 5%, except beside narrow peaks and in dips. Those at the Fermi level are averaged over about 0.1 eV, so beside a steep edge they take in its tail.", "The rest of the states lies in shells that aren't named, such as most elements' outer s, or in no orbital, as between the atoms. Most metals' empty p shells aren't projected on, so their neighbours' counts and shares take in part of that weight.", "These states are calculated without spin–orbit coupling, which would split In 5p and Ta 5d."], "values": {"filled_shells": {"Ta 5d": {"electrons_per_atom": 4.0, "centre_eV": -1.92, "lower_mark_eV": -4.1, "upper_mark_eV": -0.4}, "In 5s": {"electrons_per_atom": 1.0, "centre_eV": -6.72, "lower_mark_eV": -8.9, "upper_mark_eV": -2.6}, "In 5p": {"electrons_per_atom": 2.4, "centre_eV": -3.33, "lower_mark_eV": -6.8, "upper_mark_eV": -0.8}}, "states_at_the_fermi_level_per_eV_per_atom": 0.88, "mean_states_per_eV_per_atom_in_ranges_from_the_fermi_level": {"−1.5 to 0 eV": 1.07, "−0.3 to 0 eV": 0.83, "0 to 0.3 eV": 0.8, "0 to 1.5 eV": 0.57}, "shares_at_the_fermi_level_percent": {"Ta 5d": 85, "In 5p": 5, "In 5s": 1, "the rest": 9}, "states_at_the_fermi_level_per_eV_per_atom_of_its_element": {"Ta 5d": 0.94, "In 5s": 0.03, "In 5p": 0.21}}, "structure": {"cell": {"a": 13.672, "b": 4.763, "c": 2.888, "beta": 96.9}, "sites": [["Ta", "4i", 0.2074, 0, 0.8056], ["Ta", "4i", 0.3965, 0, 0.5795], ["In", "2a", 0, 0, 0]], "relaxed_in": "r²SCAN", "starting_structure": "a calculated one from the Alexandria database"}, "ground_state": {"method": "r²SCAN", "program": "our DFT code", "energy_above_hull_meV_per_atom": 53, "magnetic_order": "none"}, "notes_on_the_results": {"notes": ["Within 1.5 eV of the Fermi level the density of states, per eV and atom and averaged over about 0.1 eV, is highest (1.42) at −1.10 eV. It stays above half of that from −2.23 to +0.23 eV, which reaches beyond those 1.5 eV. Within 1.5 eV of the Fermi level it is lowest (0.35) at +0.90 eV."]}, "run_times": {"this_property": ["Our DFT code, r²SCAN single point with density of states (5 atoms, 768 k-points, 5,175-point k-mesh for the density of states): 24 s on 16 vCPUs (Intel Xeon)."]}}